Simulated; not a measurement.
{"material": "amorphous In₆Se₉₄", "nominal_atomic_percent": {"In": 6.0, "Se": 94.0}, "how_its_cells_were_made": "A learned potential (a NEP) cooled 6 melts of about 100 atoms (starting temperature 1200 K) at 0.7 K/ps, under 0.3 GPa, and another, PET-MAD, annealed them. VASP, in r²SCAN+rVV10 without spin, then relaxed each glass's atoms and volume at 0 K. The melts were cooled under a load, which was chosen to bring six trial glasses near their measured densities. So fast a quench leaves more disorder than a real glass has, and the composition may really crystallise or unmix.", "cells": 6, "density": {"method": "The volume that VASP's r²SCAN+rVV10 gave after the learned potential's quench.", "known_error": "It was about 4% under the measured density in 32 chalcogenide glasses and films.", "g_per_cm3": 4.41}, "thermal_conductivity": {"method": "Calculated by the harmonic theory of Allen and Feldman, in r²SCAN+rVV10 without spin, by our plane-wave PAW DFT code. That relaxed each cell's atoms again at its volume, to 0.003 eV/Å, and found its force constants by perturbation theory, at 300 eV and Γ. They were interpolated to 4×4×4 wavevectors, with the long-ranged forces of the Born charges. Those forces are left out in cells 1, 2, 3, 4 and 6, where the filled and empty levels at that k-point, which may be a defect's, lie within 0.5 eV, and the levels there are smeared by 0.05 eV. A mode's diffusivity sums its couplings to the others by the heat flux, and we gave that sum's delta function a Gaussian's standard deviation of 0.32 to 0.34 meV, which is four spacings of the lower half of the modes. The modes have Bose–Einstein statistics, and the structure is frozen at every temperature. Anharmonicity, the long free paths of sound waves, any electrons' heat and a film's interfaces are left out.", "known_error": "It usually reads low, and it failed its check on changes. For about 35 chalcogenide glasses and films at room temperature, it gave a median of about 0.75 of the measured value, and 0.6 to 1.15 for eight in ten. Most bulk selenides read about 0.7, as did Ge₂Sb₂Te₅, the best-measured film, while one laboratory's films and two Te-rich glasses mostly read high. It followed the changes among bulk Ge–Ga–Se glasses, but among like tellurides it did worse than assuming none. Other temperatures are unchecked, and many such glasses soften or crystallise below 600 K.", "numerical_tests": "In tests on about ten chalcogenide cells, another k-point moved the value at 300 K by up to 4%, and the recommended 500 eV by about 1% at most. Leaving out the Born charges' forces lowered it by 2 to 6%. VASP's force constants, with our own sum, gave 7% more in one cell. Twice the atoms moved GeSe₂'s by −1 ± 3%.", "cautions": ["Some of these results are doubtful; see the notes after them."], "at_300_k_w_per_m_k": 0.133, "its_standard_error_over_the_cells": 0.002, "by_cell_at_300_k_w_per_m_k": {"1": 0.132, "2": 0.131, "3": 0.127, "4": 0.134, "5": 0.14, "6": 0.134}, "thermal_diffusivity_at_300_k_mm2_per_s": 0.103, "by_temperature_w_per_m_k": {"100 K": 0.124, "150 K": 0.129, "200 K": 0.131, "250 K": 0.133, "300 K": 0.133, "400 K": 0.134, "500 K": 0.134, "600 K": 0.134}, "notes_on_the_results": {"cautions": ["In cells 1 and 4, some interpolated modes away from Γ are imaginary, and are left out."]}}, "minimum_thermal_conductivity": {"method": "Cahill and Pohl's formula, for comparison, with the speeds of sound from Voigt's averages of VASP's r²SCAN+rVV10 elastic constants. For those a learned potential proposed how the ions follow a strain.", "known_error": "It reads high. For about 35 chalcogenides, the value at 300 K was a median 1.3 times the measured one, and 1.1 to 2.1 for eight in ten. Such cells' Young's moduli average about 14% under the measured ones, so the speeds are probably a little low.", "longitudinal_and_transverse_speeds_km_per_s": [2.07, 1.09], "at_300_k_w_per_m_k": 0.24, "at_high_temperature_w_per_m_k": 0.24}, "thermodynamics": {"method": "Our harmonic sums over the same r²SCAN+rVV10 modes of our DFT code, at constant volume.", "known_error": "They weren't checked against measurements. They leave out anharmonicity, expansion, the glass transition and the configurational entropy.", "heat_capacity_j_per_g_k": {"100 K": 0.226, "150 K": 0.262, "200 K": 0.28, "250 K": 0.289, "300 K": 0.294, "400 K": 0.3, "500 K": 0.302, "600 K": 0.304}, "vibrational_entropy_at_300_k_j_per_k_and_mole_of_atoms": 44.9, "zero_point_energy_mev_per_atom": 23.7}, "vibrations": {"method": "Our sums over the same harmonic r²SCAN+rVV10 modes and Allen–Feldman diffusivities of our DFT code, with the cells pooled. A participation ratio is 1 where all atoms share a mode's energy equally.", "known_error": "They weren't checked against measurements. In four cells of various glasses, VASP's wavenumbers agreed within about 5 cm⁻¹ (root mean square). So small a cell describes the lowest band poorly, and overstates a localised mode's participation ratio.", "columns": ["per cent of the modes", "their mean diffusivity in mm²/s", "per cent of the conductivity at 300 K", "their mean participation ratio at Γ", "per cent of the infrared intensity at Γ, by the Born charges of cell 5"], "by_wavenumber_per_cm": {"0 to 20": [4.0, 0.374, 15.1, 0.43, 0.2], "20 to 40": [12.2, 0.238, 29.4, 0.51, 2.4], "40 to 60": [13.1, 0.173, 23.0, 0.49, 5.1], "60 to 80": [11.1, 0.12, 13.5, 0.43, 5.3], "80 to 100": [8.8, 0.088, 7.7, 0.36, 5.2], "100 to 120": [7.9, 0.059, 4.7, 0.28, 8.7], "120 to 140": [6.3, 0.035, 2.2, 0.2, 5.0], "140 to 160": [2.5, 0.009, 0.2, 0.08, 3.1], "160 to 180": [2.5, 0.01, 0.2, 0.08, 12.3], "180 to 200": [2.7, 0.011, 0.3, 0.09, 16.7], "200 to 220": [5.3, 0.015, 0.8, 0.11, 7.5], "220 to 240": [6.0, 0.018, 1.0, 0.13, 12.8], "240 to 260": [7.7, 0.015, 1.1, 0.13, 9.1], "260 to 280": [8.9, 0.011, 0.8, 0.11, 4.8], "280 to 300": [0.9, 0.001, 0.0, 0.03, 1.8], "300 to 320": [0.1, 0.0, 0.0, 0.02, 0.0]}}, "run_times": ["r²SCAN+rVV10 relaxation, perturbation theory and Allen–Feldman sums in our DFT code, 5 runs (100 atoms): 975 to 1,154 s each on 16 vCPUs (AMD EPYC).", "r²SCAN+rVV10 relaxation, perturbation theory with a field and Allen–Feldman sums in our DFT code (100 atoms): 1,117 s on 16 vCPUs (AMD EPYC)."]}